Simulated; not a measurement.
{"film": "amorphous SiBCN with 8% H", "guest": "Hf", "method": "Plane-wave PAW DFT in our DFT code, at Γ, in fixed periodic cells with one added atom of the guest. Many starts were proposed by a learned potential, and r²SCAN found every structure here, with a cutoff of 330 eV, coarse grids and a held total spin. Energies are single points at those structures, with a free spin and the program's search for lower electronic states, in r²SCAN, r²SCAN+rVV10 and PBEsol at 570 eV, and in HSE06 and DD-PBE0 at 510 eV. (The cutoffs are smooth, and the program's warnings quote their upper ends, 10% higher.) Another method may prefer another site, spin or path than r²SCAN's. DD-PBE0 is PBE0 with 1/ε∞ of exact exchange, here 0.27. A full shell with a wide gap was tested for a magnetic state only in r²SCAN. There is no spin–orbit coupling, and no thermal or zero-point term. A cell's highest filled and lowest empty Kohn–Sham levels are given where they lie at the guest, shifted for its images, which can put them outside the gap.", "cells": "The film is modelled by 5 periodic cells, with no surface, which were chosen from 12 for a low energy and a wide gap. Each was built from chosen groups, with no dangling bond, by Wooten, Winer and Weaire's bond switching on our own rough springs, at a chosen 2.3 g/cm³, so its chemistry is assumed, and a deposited film has more defects. The learned potential PET-MAD-S 1.6 then relaxed each, with or without a brief anneal, and kept whichever of 20 or more local disturbances lowered it, and r²SCAN+rVV10 relaxed it to zero stress. This record uses 3 of them. Once relaxed, the first has a threefold Si, a twofold B and two threefold C, and the second a twofold N.", "check_against_measurements": "We found no measured energy of solution or charge level to check these against. Ten ions' bonds in silica, two silicate glasses and As₂Se₃ were a mean of 3.7% from those in X-ray absorption, and mostly too long, which missed our mark of 3%. The measured ions have compensating charges nearby, which these lack, and six are in a glass of another composition.", "known_errors": "Cells scatter by a median 0.14 eV, and in 10 trials another seed's first search moved the stablest energy by a mean of 0.15 eV (each about 6% of a typical one), and at worst by 0.65 eV. In cells four times as large, 9 energies at charge +1 moved by a mean of 0.02 eV (about 1%), 16 at +2 by 0.10 eV (2%), and 10 at higher charges by 0.25 eV (5%), and at worst by 0.53 eV. About a tenth of charged sites have a potential that is centred away from the guest, and can be further off. VASP's r²SCAN, at the same structures, differed from 21 energies of solution by a mean of 0.04 eV (1.5%). A search twice as hard found a site over 0.1 eV lower for 16 of 81 charges, and ended that much higher for 3. Real films have rarer and deeper sites, and other defects, than a few small cells do, and their density may differ.", "film_alone": {"atoms_in_a_cell": {"Si": 28, "B": 24, "N": 54, "C": 8, "H": 10}, "density_g_per_cm3": 2.4, "r²SCAN_permittivity_at_Γ_as_a_median_of_three_cells": {"static": 6.78, "optical": 3.76}, "gap_at_Γ_eV": {"r²SCAN": 2.57, "r²SCAN+rVV10": 2.55, "PBEsol": 2.1, "HSE06": 3.32, "DD-PBE0": 4.23}, "flaws_summed_over_these_cells": {"Si with 3 bonds": 1, "Si with 5 bonds": 1, "B with 2 bonds": 1, "N with 4 bonds": 4, "C with 3 bonds": 2, "N with 2 bonds": 1, "B with 4 bonds": 2}}, "definitions": "An energy of solution is that of moving one atom from its own crystal (hcp Hf, relaxed in each semilocal method on a dense mesh), or from the vacuum, to the lowest site found in a cell. Any electrons go to or from the middle of that method's gap. A real contact sets another Fermi level, and each eV higher adds the charge × 1 eV, so a negative energy needn't mean that the metal dissolves. A charge is the whole cell's, and needn't be the guest's oxidation state. Its images are corrected by Kumagai and Oba's scheme. Charges from 0 to +4 were tried. A learned potential relaxed over 100 starts in a cell, in its voids and its bonds, and at each charge r²SCAN relaxed the lowest few and some others. The guest replaces no atom, so a slow reaction with the film could end lower. A charge has values only if r²SCAN leaves no loose electron, hole or spin in the film in at least half of the cells, though the film's own bonds may take up or give a pair of electrons. A level under 0 or over the gap lies in a band. Two of the film's atoms count as bonded up to 0.33 Å over their covalent radii's sum, unless both are Si, Ge, B or P and they share two or more N, O or C neighbours. A bond is listed as broken or made only if their distance also changes by over 0.5 Å, and a metal's contacts with metals, Si or Ge aren't listed.", "stablest_charge_at_mid-gap": {"r²SCAN": "0", "r²SCAN+rVV10": "0", "PBEsol": "0", "HSE06": "0", "DD-PBE0": "0"}, "references'_moments_μB": {"the_free_atom": 2.0}, "mean_charge_levels_over_the_valence_edge_eV": {"r²SCAN": {"+4/+2": 0.05, "+2/+1": 0.48, "+1/0": 0.6}, "r²SCAN+rVV10": {"+4/+2": 0.03, "+2/+1": 0.47, "+1/0": 0.64}, "PBEsol": {"+4/+2": -0.04}, "HSE06": {"+4/+2": 0.73, "+2/+1": 1.09, "+1/0": 1.11}, "DD-PBE0": {"+4/+2": 1.22, "+2/+1": 1.55, "+1/0": 1.57}}, "methods_agree_on": {"the_stablest_charge": true, "the_sign_from_its_crystal": true, "the_sign_from_the_free_atom": true}, "by_charge": {"+4": {"mean_from_its_crystal_eV": {"r²SCAN": 1.11, "r²SCAN+rVV10": 0.96, "PBEsol": 0.83}, "mean_from_the_free_atom_eV": {"r²SCAN": -5.25, "r²SCAN+rVV10": -5.72, "PBEsol": -6.23, "HSE06": -5.63, "DD-PBE0": -5.7}, "r²SCAN_lowest_sites": {"cell 1": {"charge_correction_in_that_eV": 3.16, "film's_bonds_changed": {"broken": {"Si–N": 4, "Si–C": 2, "B–C": 2, "B–N": 2}, "made": {"Si–N": 3, "Si–C": 3, "B–N": 3, "B–C": 1}}, "neighbours_Å": "N 1.98, N 2.05, N 2.09, N 2.49, N 2.74", "guest's_Bader_charge_e": 2.47, "cell's_moment_μB": 0, "lowest_empty_level": {"over_the_film's_valence_edge_eV": 0.46, "share_on_the_guest": 0.52}}, "cell 2": {"charge_correction_in_that_eV": 3.35, "film's_bonds_changed": {"broken": {"Si–N": 2}, "made": {"Si–N": 2, "B–N": 1}}, "guest's_Bader_charge_e": 2.51, "cell's_moment_μB": 0, "lowest_empty_level": {"over_the_film's_valence_edge_eV": 0.35, "share_on_the_guest": 0.34}}, "cell 3": {"from_its_crystal_eV": 0.94, "charge_correction_in_that_eV": 2.59, "film's_bonds_changed": {"broken": {"Si–N": 4, "Si–C": 1}, "made": {"Si–N": 6}}, "guest's_Bader_charge_e": 2.43, "cell's_moment_μB": 0}}}}, "charges_with_no_value": {"+3": "In r²SCAN a hole lies in the film, or in a new bond between its anions, in most or all of the cells."}, "doubts": ["Some of these results are doubtful; see the notes after them."], "notes_on_the_results": {"doubts": ["No lower charge than the stablest was tried.", "At charge 0 in cell 1, the guest binds to or undoes a flaw of the cell's own (C with 3 bonds, N with 4 bonds, Si with 3 bonds, Si with 5 bonds), which may hold some of the charge, and may be rarer in a real film.", "At charge 0 in cell 2, the guest binds to or undoes a flaw of the cell's own (N with 2 bonds), which may hold some of the charge, and may be rarer in a real film.", "At charge 0 in cell 2, a site that was lower only by the film's own settling was passed over.", "At charge 0 in cell 3, the guest binds to or undoes a flaw of the cell's own (B with 4 bonds, N with 4 bonds), which may hold some of the charge, and may be rarer in a real film.", "At charge +1 in cell 1, the guest binds to or undoes a flaw of the cell's own (C with 3 bonds, N with 4 bonds, Si with 3 bonds, Si with 5 bonds), which may hold some of the charge, and may be rarer in a real film.", "At charge +1 in cell 1, the film ends 1.28 eV lower in r²SCAN once the guest is taken out again, and that gain isn't counted.", "At charge +1 in cell 2, the guest binds to or undoes a flaw of the cell's own (N with 2 bonds), which may hold some of the charge, and may be rarer in a real film.", "At charge +1 in cell 2, a site that was lower only by the film's own settling was passed over.", "At charge +1 in cell 3, the guest binds to or undoes a flaw of the cell's own (N with 4 bonds), which may hold some of the charge, and may be rarer in a real film.", "At charge +2 in cell 1, the guest binds to or undoes a flaw of the cell's own (C with 3 bonds, Si with 3 bonds, Si with 5 bonds), which may hold some of the charge, and may be rarer in a real film.", "At charge +2 in cell 1, the film ends 1.28 eV lower in r²SCAN once the guest is taken out again, and that gain isn't counted.", "At charge +2 in cell 2, the guest binds to or undoes a flaw of the cell's own (N with 2 bonds), which may hold some of the charge, and may be rarer in a real film.", "At charge +2 in cell 2, a site that was lower only by the film's own settling was passed over.", "At charge +2 in cell 3, the guest binds to or undoes a flaw of the cell's own (N with 4 bonds), which may hold some of the charge, and may be rarer in a real film.", "At charge +4 in cell 1, the guest binds to or undoes a flaw of the cell's own (C with 3 bonds, N with 4 bonds, Si with 3 bonds, Si with 5 bonds), which may hold some of the charge, and may be rarer in a real film.", "At charge +4 in cell 1, the film ends 1.38 eV lower in r²SCAN once the guest is taken out again, and that gain isn't counted.", "At charge +4 in cell 2, the guest binds to or undoes a flaw of the cell's own (N with 2 bonds), which may hold some of the charge, and may be rarer in a real film."]}, "run_times": ["the guest's starting places, by geometry alone, 3 runs: 12 to 13 s each on 4 vCPUs (AMD EPYC 9755).", "relaxations with a learned potential, and not DFT, 30 runs (125 atoms): 6 to 30 s each on one shared H100.", "relaxations at each charge, in r²SCAN at the searches' cutoff, in our DFT code, 3 runs (125 atoms): 192 to 213 s each on one H100.", "single points in r²SCAN, then r²SCAN+rVV10, then PBEsol, with the search for lower states, in our DFT code, 15 runs (124 to 125 atoms): 41 to 419 s each on 8 vCPUs (AMD EPYC, AMD EPYC 9755).", "single points in HSE06, then DD-PBE0, with the search for lower states, in our DFT code, 3 runs (124 atoms): 13 to 15 s each on one H200.", "relaxations at each charge, in r²SCAN at the searches' cutoff, in our DFT code, 3 runs (125 atoms): 706 to 1,557 s each on 4 vCPUs (AMD EPYC 9755).", "relaxations of the film with the guest taken out, in r²SCAN at the searches' cutoff, in our DFT code, 7 runs (124 atoms): 217 to 870 s each on 4 vCPUs (AMD EPYC 9755).", "single points in r²SCAN, with the search for lower states, in our DFT code, 7 runs (124 atoms): 46 to 529 s each on 8 vCPUs (AMD EPYC 9755).", "single points in HSE06, then DD-PBE0, with the search for lower states, in our DFT code, 12 runs (125 atoms): 15 to 48 s each on one H100.", "the free atom in r²SCAN, in our DFT code (1 atoms): 132 s on 8 vCPUs (AMD EPYC).", "the free atom in r²SCAN+rVV10, in our DFT code (1 atoms): 177 s on 8 vCPUs (AMD EPYC).", "the free atom in PBEsol, in our DFT code (1 atoms): 54 s on 8 vCPUs (AMD EPYC).", "the free atom in HSE06, in our DFT code (1 atoms): 108 s on 8 vCPUs (AMD EPYC).", "the free atom in DD-PBE0, in our DFT code (1 atoms): 185 s on 8 vCPUs (AMD EPYC 9755).", "the guest's own crystal, relaxed in r²SCAN, in our DFT code (2 atoms): 23 s on 8 vCPUs (AMD EPYC).", "the guest's own crystal, relaxed in r²SCAN+rVV10, in our DFT code (2 atoms): 26 s on 8 vCPUs (AMD EPYC).", "the guest's own crystal, relaxed in PBEsol, in our DFT code (2 atoms): 13 s on 8 vCPUs (AMD EPYC)."]}